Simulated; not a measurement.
{"formula": "Ba9Nb2O(CN2)N8", "space_group": "P-1", "property": "elastic stiffness", "method": {"name": "r²SCAN, from the stresses under strains of about 1% with the atoms relaxed, at 0 K", "program": "dft", "known_error": "In our tests of r²SCAN on semiconductors and insulators without moments, the bulk modulus was typically 6% from the measured one (167 crystals), and the shear modulus 4%, mostly too high (57)."}, "notes": ["The constants are the independent ones, in Voigt's notation, with x along a and y in the plane of a and b.", "The first three moduli are a polycrystal's, as Hill's means of Reuss's and Voigt's bounds, and they give the sound speeds and the Debye temperature. The hydrostatic bulk modulus is a single crystal's, in the limit of zero pressure. The minimum conductivity is Cahill's estimate of what vibrations alone would carry in the same solid fully disordered, at high temperature, and isn't the crystal's.", "An elastically stable crystal can still have unstable vibrations.", "The remaining notes are on the crystal's structure and ground state.", "The gap in r²SCAN is typically 20 to 30% too narrow, by our tests."], "values": {"bulk_modulus_GPa": 60.3, "shear_modulus_GPa": 26.0, "young_modulus_GPa": 68.2, "poisson_ratio": 0.31, "elastically_stable": true, "elastic_constants_GPa": {"C11": 91.3, "C12": 39.8, "C13": 48.7, "C22": 89.0, "C23": 37.6, "C33": 116, "C44": 27.0, "C55": 27.3, "C66": 20.8, "C14": 1.1, "C15": -0.4, "C16": -3.2, "C24": 0.2, "C25": 0.9, "C26": -1.1, "C34": 1.1, "C35": -1.0, "C36": -2.1, "C45": -1.4, "C46": -0.4, "C56": 0.6}, "density_g_per_cm3": 5.58, "hydrostatic_bulk_modulus_GPa": 59.6, "bulk_modulus_bounds_GPa": [59.6, 60.9], "shear_modulus_bounds_GPa": [25.6, 26.4], "universal_anisotropy_index": 0.17, "bulk_over_shear_modulus": 2.32, "young_moduli_along_x_y_z_GPa": [63.1, 68.6, 86.0], "linear_compressibilities_along_x_y_z_per_TPa": [5.88, 6.97, 3.93], "longitudinal_sound_speed_km_per_s": 4.13, "transverse_sound_speed_km_per_s": 2.16, "mean_sound_speed_km_per_s": 2.41, "debye_temperature_K": 262, "minimum_lattice_thermal_conductivity_W_per_m_K": 0.63}, "structure": {"cell": {"a": 8.021, "b": 9.64, "c": 12.656, "alpha": 76.04, "beta": 85.77, "gamma": 87.89}, "sites": [["Ba", "2i", 0.0012, 0.1796, 0.0803], ["Ba", "2i", 0.03, 0.879, 0.3719], ["Ba", "2i", 0.0382, 0.5696, 0.2266], ["Ba", "2i", 0.2341, 0.791, 0.6582], ["Ba", "2i", 0.2449, 0.4859, 0.4982], ["Ba", "2i", 0.3257, 0.9183, 0.1187], ["Ba", "2i", 0.4673, 0.2593, 0.1179], ["Ba", "2i", 0.4858, 0.4313, 0.7763], ["Ba", "2i", 0.4908, 0.1167, 0.6079], ["Nb", "2i", 0.23, 0.1353, 0.8368], ["Nb", "2i", 0.2325, 0.2022, 0.3795], ["C", "2i", 0.2381, 0.558, 0.9657], ["O", "2i", 0.283, 0.6994, 0.3227], ["N", "2i", 0.0057, 0.8655, 0.1212], ["N", "2i", 0.0437, 0.3294, 0.4152], ["N", "2i", 0.1973, 0.5751, 0.8713], ["N", "2i", 0.2122, 0.1307, 0.2477], ["N", "2i", 0.2378, 0.032, 0.4986], ["N", "2i", 0.2592, 0.2947, 0.7062], ["N", "2i", 0.2858, 0.5517, 0.0573], ["N", "2i", 0.3012, 0.9537, 0.8006], ["N", "2i", 0.3568, 0.1726, 0.9533], ["N", "2i", 0.4402, 0.3068, 0.378]], "relaxed_in": "r²SCAN", "starting_structure": "a measured one from the Crystallography Open Database"}, "ground_state": {"method": "r²SCAN", "program": "dft", "energy_above_hull_meV_per_atom": 0, "magnetic_order": "none"}, "run_times": {"this_property": ["r²SCAN relaxation in a fixed cell for the elastic constants, 13 runs (46 atoms, 24 k-points): from 55 s (5 steps) to 99 s (7 steps) on 16 vCPUs (AMD EPYC), summing to 18 min."]}}